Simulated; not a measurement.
{"formula": "Hf4FeCoP2", "space_group": "Pm", "property": "altermagnetism and spin splitting", "method": {"name": "r²SCAN", "program": "dft", "known_error": "Its classing of a given order agreed with a second analysis for all 137 antiferromagnets in our tests, so it is as sure as the calculated order and structure."}, "notes": ["The values leave out spin–orbit coupling.", "The remaining notes are on the crystal's structure and ground state.", "r²SCAN puts the magnetic metals Cr, Fe and Co too low in energy beside many of their compounds, so one that has been made can seem unstable, most of all where that element is among its competing phases.", "r²SCAN can give a metal moments that are too large, or that the real one lacks, and can choose the wrong order."], "values": {"is_altermagnet": false, "largest_spin_moment_within_a_sphere_μB": 1.86}, "structure": {"cell": {"a": 5.197, "b": 3.549, "c": 7.46, "beta": 109.1}, "sites": [["Hf", "1a", 0, 0, 0], ["Hf", "1a", 0.476, 0, 0.4796], ["Hf", "1b", 0.0615, 0.5, 0.6356], ["Hf", "1b", 0.5502, 0.5, 0.1332], ["Fe", "1a", 0.4037, 0, 0.847], ["Co", "1b", 0.1339, 0.5, 0.2734], ["P", "1a", 0.9102, 0, 0.3492], ["P", "1b", 0.6382, 0.5, 0.7721]], "relaxed_in": "r²SCAN", "starting_structure": "a calculated one from the Open Quantum Materials Database"}, "ground_state": {"method": "r²SCAN", "program": "dft", "energy_above_hull_meV_per_atom": 73, "magnetic_order": "antiferromagnetic"}, "notes_on_the_results": {"notes": ["In the calculated order, spins are parallel out to 7.10 Å, and opposed in all of the Fe–Fe pairs at 7.46 Å and in all at 7.57 Å. The real crystal's pattern can be another.", "It isn't an altermagnet, since a translation takes one spin's atoms to the other's, which makes the two spins' bands the same at every k-point. None of the orders that were searched is one."]}}